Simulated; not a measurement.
{"formula": "TiTeSe4", "space_group": "C2/m", "property": "electric field gradients and quadrupole couplings", "method": {"name": "r²SCAN+rVV10", "program": "dft", "known_error": "In our tests on 74 crystals, 83 quadrupole couplings of various elements lay typically 10% from the measured ones, and within 25% four times in five, though small ones can be far off."}, "notes": ["The gradients are for atoms at rest. Vzz is the tensor's principal value of largest size. A coupling is the size of eQVzz/h, for the isotope's tabulated quadrupole moment Q (Stone, IAEA, INDC(NDS)-0833, 2021). A site's number counts its element's sites in the structure's order.", "Spin–orbit coupling is left out, which can move the gradients at and beside Te. In our tests it moved some heavy elements' by next to nothing, and Bi's in Bi₂Se₃ by over half."], "caution": "Some of these results are doubtful; see the notes after them.", "structure": {"cell": {"a": 13.741, "b": 3.735, "c": 6.673, "beta": 118.04}, "sites": [["Ti", "2a", 0, 0, 0], ["Te", "2d", 0, 0.5, 0.5], ["Se", "4i", 0.1296, 0, 0.8192], ["Se", "4i", 0.3775, 0, 0.7283]], "relaxed_in": "r²SCAN+rVV10", "starting_structure": "a calculated one from the Alexandria database"}, "values": {"sites": {"Ti": {"Vzz_1e21_V_per_m2": -0.86, "asymmetry": 0.81, "Vzz_axis": "towards a neighbouring Se", "isotope": "49Ti", "quadrupole_coupling_size_MHz": 5.13, "highest_NQR_line_MHz": 1.02}, "Te": {"Vzz_1e21_V_per_m2": 7.26, "asymmetry": 0.08}, "Se1": {"Vzz_1e21_V_per_m2": -23.6, "asymmetry": 0.28}, "Se2": {"Vzz_1e21_V_per_m2": 23.8, "asymmetry": 0.23}}}, "ground_state": {"method": "r²SCAN+rVV10", "program": "dft", "energy_above_hull_meV_per_atom": 28, "magnetic_order": "none"}, "notes_on_the_results": {"notes": ["Where the asymmetry is near 1, Vzz's sign and axis say little.", "The remaining notes are on the crystal's structure and ground state.", "In r²SCAN+rVV10, a gap as narrow as this crystal's is often half the real one, or less.", "Spin–orbit coupling takes the ground state's density of states at the Fermi level from 0.00 to 0.05 per eV per atom."]}, "run_times": {"this_property": ["r²SCAN+rVV10 single point with electric field gradients (6 atoms, 648 k-points): 13 s on 16 vCPUs (AMD EPYC)."]}}